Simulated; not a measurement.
{"formula": "KZnF3", "space_group": "Pm-3m", "property": "the elastic constants, and the bulk, shear and Young's moduli, in HSE06", "method": {"name": "small strains in HSE06, starting from the crystal as relaxed in HSE06", "program": "dft", "run_in": "HSE06", "as_run": ["The DFT code strained the relaxed crystal in HSE06. Its stresses are corrected for a coarse k-mesh by runs of r²SCAN."], "in_general": "The crystal is relaxed in HSE06, with D3 dispersion if its ground state is in HSE06+D3 or has layers, chains or molecules, and strained slightly along each independent direction, in its magnetic order. Each cell's atoms are relaxed on a coarse k-mesh, and r²SCAN's change of stress on a fine one corrects for that, except in magnetic, correlated or nearly gapless insulators. The moduli are Hill's means at 0 K. The DFT code relaxes the crystal and each strained cell's atoms, and gives the stresses. Our own scripts combine them and fit the constants."}, "notes": ["The DFT code strained the relaxed crystal in HSE06. Its stresses are corrected for a coarse k-mesh by runs of r²SCAN."], "values": {"bulk_modulus_in_HSE06_in_GPa": 78, "shear_modulus_in_HSE06_in_GPa": 37, "Young's_modulus_in_HSE06_in_GPa": 97}, "structure": {"cell": {"a": 4.079}, "sites": [["K", "1a", 0, 0, 0], ["Zn", "1b", 0.5, 0.5, 0.5], ["F", "3c", 0, 0.5, 0.5]], "relaxed_in": "HSE06", "starting_structure": "a measured one from the Crystallography Open Database"}, "notes_on_the_results": {"notes": ["Elastic constants in GPa (atoms relaxed under strains of about 1%): C₁₁ = 131, C₁₂ = 51.1, C₄₄ = 35.9.", "A polycrystal, by Hill's mean: bulk modulus 77.6 GPa, shear modulus 37.4 GPa, Young's modulus 96.7 GPa, Poisson's ratio 0.29.", "Held at HSE06's lattice and not its own, and with its atoms relaxed, r²SCAN gives a bulk modulus of 75.7 GPa and a shear modulus of 37.4 GPa."]}, "run_times": {"this_calculation": ["r²SCAN relaxation in a fixed cell for the elastic constants, 3 runs (5 atoms, 256 k-points, 1 step): 3 to 5 s each on 4 vCPUs (AMD EPYC), summing to 13 s.", "HSE06 relaxation in a fixed cell for the elastic constants, 2 runs (5 atoms, 54 k-points, 1 step): 4 to 5 s each on 16 vCPUs (AMD EPYC).", "r²SCAN single point for the elastic constants, 4 runs (5 atoms): from 2 s (54 k-points) to 5 s (256 k-points) on 4 vCPUs, summing to 14 s.", "Together these used 4.2 vCPU-minutes."]}}